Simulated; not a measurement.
{"formula": "PbTbCuSe3", "space_group": "Pnma", "property": "orbital make-up of the electronic states", "method": {"name": "r²SCAN, with Löwdin's projections of the states", "program": "our DFT code", "known_error": "In our tests on 61 crystals, our DFT code and VASP agreed within 0.05 eV on a centre and 1 point on a share nine times in ten, but another choice of orbitals often changes a share by 10 to 60% of itself, and typically moves a centre by 0.1 eV, or by 0.3 for an early metal's d and 0.7 for a metal's p."}, "notes": ["Our DFT code projects the states on free atoms' orbitals, made orthogonal by Löwdin's method, and our own script averages over energy, so counts and shares are approximate.", "A shell's centre is the mean energy of the middle 80% of its filled states, over all its element's atoms, and its marks are the means around their 10% and 90% points. Its count includes its share of the bonds, so a formally empty shell has one too.", "Energies are from the valence-band top, and states are counted down to −12 eV, or −17 for Pb 6s, Pb 6p, Tb 5d and Se 4p. A shell may have gaps between its marks, so its centre is a mean and needn't be a level. Weight in a distant band can pull a mark far out, and the centre too.", "The shares of the highest filled and the lowest empty state are means over any states that are degenerate with them. Those within 0.3 eV can differ, since a flatter band nearby can outweigh that state.", "The rest of the states lies in shells that aren't named, such as most elements' outer s, or in no orbital, as between the atoms. Most metals' empty p shells aren't projected on, so their neighbours' counts and shares take in part of that weight.", "The d shell of Tb is wide enough to take in part of the neighbours' states, so its weight in the filled states can be too high.", "These states are calculated without spin–orbit coupling, which would split Pb 6p and Se 4p.", "The remaining notes are on the crystal's structure and ground state.", "Tb is calculated as trivalent, with its 4f electrons held in the core, so their moment and levels are left out. Its PAW file is pslibrary's, regenerated with an added f projector that was set by agreement with VASP.", "r²SCAN puts Cu's and Ag's filled d levels too high, so such a compound's gap is typically 0.6 to 1.1 eV too narrow, and can close.", "With spin–orbit coupling a gap in r²SCAN is usually too narrow, so it needn't be nearer the real one than the gap without.", "The ground state's values with spin–orbit coupling are our DFT code's without it, plus the changes that VASP finds in r²SCAN, since our DFT code can't add it with our PAW files that hold 4f electrons in the core."], "caution": "The crystal's structure or ground state is in some doubt; see the notes after the results.", "structure": {"cell": {"a": 10.653, "b": 4.06, "c": 13.563}, "sites": [["Pb", "4c", 0.2207, 0.25, 0.004], ["Tb", "4c", 0.4792, 0.25, 0.2422], ["Cu", "4c", 0.2648, 0.25, 0.7217], ["Se", "4c", 0.0914, 0.25, 0.606], ["Se", "4c", 0.2334, 0.25, 0.3294], ["Se", "4c", 0.4525, 0.25, 0.6155]], "relaxed_in": "r²SCAN", "starting_structure": "a calculated one from the Materials Project"}, "values": {"filled_shells": {"Pb 6s": {"electrons_per_atom": 2.0, "centre_eV": -7.79, "lower_mark_eV": -9.2, "upper_mark_eV": -2.5}, "Pb 6p": {"electrons_per_atom": 1.5, "centre_eV": null, "lower_mark_eV": null, "upper_mark_eV": -1.3}, "Tb 5d": {"electrons_per_atom": 1.9, "centre_eV": null, "lower_mark_eV": null, "upper_mark_eV": -1.0}, "Cu 3d": {"electrons_per_atom": 9.7, "centre_eV": -1.88, "lower_mark_eV": -3.2, "upper_mark_eV": -0.7}, "Se 4p": {"electrons_per_atom": 4.7, "centre_eV": -2.73, "lower_mark_eV": -4.5, "upper_mark_eV": -0.7}}, "shares_within_0.3_eV_of_the_valence_band_top_percent": {"Se 4p": 56, "Cu 3d": 36, "Tb 5d": 2, "Pb 6p": 2, "Pb 6s": 2, "the rest": 2}, "shares_within_0.3_eV_of_the_conduction_band_bottom_percent": {"Pb 6p": 43, "Tb 5d": 32, "Se 4p": 11, "Cu 3d": 2, "the rest": 12}, "shares_of_the_highest_filled_state_percent": {"Se 4p": 61, "Cu 3d": 37, "the rest": 1}, "shares_of_the_lowest_empty_state_percent": {"Pb 6p": 45, "Tb 5d": 30, "Se 4p": 9, "Cu 3d": 3, "the rest": 13}}, "ground_state": {"method": "r²SCAN", "program": "our DFT code", "energy_above_hull_meV_per_atom": 0, "magnetic_order_without_4f_moments": "none"}, "notes_on_the_results": {"notes": ["Part of Pb 6p lies far down, among the s bands, which pull its lower mark down to −12.4 eV, and can pull its centre too, which comes out at −4.34 eV, so neither is given as a value.", "Part of Tb 5d lies far down, among the s bands, which pull its lower mark down to −11.5 eV, and can pull its centre too, which comes out at −3.53 eV, so neither is given as a value.", "The remaining notes are on the crystal's structure and ground state.", "The ground state's band edges weren't searched for again with spin–orbit coupling, so its gap with that may be too wide."]}, "run_times": {"this_property": ["Our DFT code, r²SCAN single point with density of states (24 atoms, 54 k-points, 336-point k-mesh for the density of states): 89 s on 16 vCPUs (AMD EPYC)."]}}